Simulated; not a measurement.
{"formula": "ScPt2Al", "space_group": "Fm-3m", "property": "optical response and colour of a metal", "method": {"name": "r²SCAN", "program": "dft", "known_error": "In our tests on 21 metals, its reflectance near 633 nm missed the measured one by 4 percentage points in the median, but by 19 to 28 in copper, TiN and AuAl₂, and in an earlier test by 38 in VN."}, "notes": ["The spectrum is that of independent particles, without local fields or spin–orbit coupling. The free electrons' damping isn't calculated, but taken as 0.1 eV. The transitions between bands are smeared by 0.1 eV, and their lifetimes, which would smooth peaks and dips, are left out.", "A reflectance is a flat surface's at normal incidence, and the colour is that of its mirror reflection in daylight. They and ε are means over polarisations. The film is free-standing and has that mean ε, and the sunlight is AM1.5G. The sphere is far smaller than the wavelength, and a value for a range is a mean over photon energy.", "The lowest plasmon is taken as the first energy at which ε₁ rises through zero with an ε₂ under 2, or under 5 if that zero is sharp. The strongest peak of energy loss can lie far higher. Over 8 eV ε₁ often grazes zero, so the plasmon can be many eV wide, and another zero could have counted. Its energy hasn't been tested against measurement."], "values": {"unscreened_plasma_energy_of_free_electrons_eV": 6.45, "lowest_plasmon_eV": 14.71, "interband_onset_eV": null, "reflectance_percent": {"450 nm": 28, "550 nm": 50, "633 nm": 77, "650 nm": 80}, "permittivity_at_633_nm": {"ε1": -9.3, "ε2": 4.5}, "interband_ε2": {"0.5 eV": 56, "0.75 eV": 47, "1 eV": 56, "1.25 eV": 19, "1.5 eV": 8.7, "2 eV": 3.8, "3 eV": 5.8, "5 eV": 8.8}, "plasmonic_quality_−ε1/ε2_at_633_nm": 2.1, "colour_CIELAB": {"L*": 78, "a*": 14, "b*": 30, "C*": 33}, "sunlight_absorbed_by_an_opaque_piece_percent": 31, "daylight_through_a_10_nm_film_percent": 60, "absorption_of_a_small_sphere_in_water_um2_per_um3": {"400 to 700 nm": 32, "700 to 1350 nm": 2.4}, "mean_interband_ε2_from_800_to_2500_nm": 36}, "structure": {"cell": {"a": 6.351}, "sites": [["Sc", "4a", 0, 0, 0], ["Pt", "8c", 0.25, 0.25, 0.25], ["Al", "4b", 0.5, 0.5, 0.5]], "relaxed_in": "r²SCAN", "starting_structure": "a calculated one from the Materials Cloud three-dimensional crystals database, as copied in the data set Massive Atomic Diversity"}, "ground_state": {"method": "r²SCAN", "program": "dft", "energy_above_hull_meV_per_atom": 80, "magnetic_order": "none"}, "notes_on_the_results": {"notes": ["The mean ε₁ first rises through zero at 2.52 eV, but with an ε₂ of 5.0 that is too damped to count as a plasmon. The lowest zero that is sharp, or has little loss, is the plasmon at 14.71 eV.", "Up to 8 eV, the mean ε₂ of the transitions between bands has local peaks of 61 at 0.9 eV, 11 at 4.4 eV and 13 at 5.4 eV. It is already over 1 at 0.3 eV, the lowest energy that is looked at, so no onset is given. A clear window, in which it stays under 1 just above the plasmon, is looked for only where the plasmon lies under 5 eV.", "Between 0.5 and 5 eV, a small sphere of it in water absorbs with its most prominent peak at 2.22 eV, where its cross-section for each volume is 54 μm² per μm³ and ε is −3.7 + 4.4i. The sphere's plasmon needs ε₁ near −3.5 and a small ε₂.", "The remaining notes are on the crystal's structure and ground state.", "Another structure of this formula, one from OQMD in space group P6_3/mmc, lies 65 meV per atom below the crystal."]}, "run_times": {"this_property": ["r²SCAN single point with independent-particle optics (4 atoms, 1,024 k-points, 35 empty bands): 75 s on 4 vCPUs (AMD EPYC)."]}}